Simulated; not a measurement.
{"formula": "Mn3Ge", "space_group": "P6_3/mmc", "property": "surface energy and work function", "of": {"face": "(1 0 -1 0)", "termination": "MnGe, with 2 Mn at 0.82 Å beneath it as cut"}, "method": {"name": "r²SCAN on a slab", "program": "dft", "known_error": "In our r²SCAN tests on four faces of Fe and Ni, work functions were 0.25 to 1.0 eV too low, and Fe's mean surface energy matched measurement; other magnets' are untested."}, "notes": ["The slab was started in the crystal's magnetic order, and no other was tried at the face.", "The surface stress is rough: in our test on one face of a metal, it went from 0.8 to 1.9 N/m with the mesh and the thickness.", "The moments are sizes, for each element's outermost atoms, however deep those lie. Each is within a sphere whose radius is about 0.4 of its atom's shortest bond, so a change in that bond at the face changes the value by that alone.", "The cut breaks 33.8 Mn–Ge (2.66 to 2.68 Å) and 16.9 Mn–Mn (2.65 to 2.70 Å) bonds per nm², for the two new faces together.", "The slab is bare and stoichiometric. A learned potential (PET-OMat) chose its cut and starting positions, from which r²SCAN relaxed it. A reconstruction may have been missed, and no other thickness was tried.", "The remaining notes are on the crystal's structure and ground state.", "A real form can lie above another if it is made at high pressure or temperature. DFT can also misrank two forms, as r²SCAN puts rutile above anatase, and hcp Co above bcc.", "r²SCAN can give a metal moments that are too large, or that the real one lacks, and can choose the wrong order.", "r²SCAN's large moments on Mn made several metals' volumes over 5% too large in our tests."], "caution": "The crystal's structure or ground state is in some doubt; see the notes after the results.", "structure": {"cell": {"a": 5.35, "c": 4.41}, "sites": [["Mn", "6h", 0.8339, 0.6678, 0.25], ["Ge", "2c", "1/3", "2/3", 0.25]], "relaxed_in": "r²SCAN", "starting_structure": "a calculated one from the Materials Project", "slab": {"atoms": 24, "thickness_A": 13.9, "surface_cell": {"a": 4.41, "b": 5.37, "gamma": 90.0}}}, "values": {"surface_energy_J_per_m2": 1.14, "work_function_eV": 4.2, "tensile_surface_stress_averaged_over_directions_N_per_m": 0.6, "outer_atoms_move_out_from_slab_middle_A": {"Mn": 0.14, "Ge": 0.09}, "moment_within_spheres_of_topmost_atoms_μB": {"Mn": 4.05}, "their_moment_within_spheres_in_the_crystal_μB": {"Mn": 3.18}}, "ground_state": {"method": "r²SCAN", "program": "dft", "energy_above_hull_meV_per_atom": 31, "magnetic_order": "ferrimagnetic"}, "notes_on_the_results": {"notes": ["The remaining notes are on the crystal's structure and ground state.", "Another structure of this formula, one from the Materials Project in space group Pm-3m, lies 15 meV per atom below the crystal.", "A non-collinear magnetic order, of which none was calculated, is likely to be lower.", "In its magnetic order, a distortion strains the crystal by up to 0.6% and shifts atoms by up to 0.06 Å, which is averaged out in the structure that is given."]}, "run_times": {"this_property": ["The learned potential PET-OMat, first guess at the structure, which DFT may not use (8 atoms): 11 s on 4 vCPUs (AMD EPYC).", "The learned potential PET-OMat, screening and relaxations of candidate slabs, 3 runs (at most 96 atoms): from 22 s (1 face) to 95 s (12 faces) on 16 vCPUs (AMD EPYC), summing to 2.7 min.", "r²SCAN relaxation in a fixed cell, 3 runs (spin-polarised, cell with vacuum): from 2.9 min (24 atoms, 63 k-points, 4 steps) to 11 min (32 atoms, 42 k-points, 6 steps) on 16 vCPUs (AMD EPYC), summing to 18 min.", "r²SCAN single point, 6 runs (spin-polarised): from 57 s (8 atoms, 1,815 k-points) to 6.9 min (32 atoms, 88 k-points, cell with vacuum) on 16 vCPUs, summing to 22 min.", "Together these used 12 vCPU-hours.", "These runs were for 3 cuts of its faces together."]}}